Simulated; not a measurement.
{"formula": "Sr3La3MgTe8", "space_group": "R-3m", "property": "relaxed structure and formation energy", "method": {"name": "r²SCAN+rVV10", "program": "dft"}, "notes": ["A learned potential took the relaxation's first steps, and DFT finished it. No distortion of lower symmetry was looked for, except any that an order of spins or orbitals brings, so the crystal may be unstable against one.", "The values with spin–orbit coupling rest on a further run, with no atom moved. All the others leave it out.", "The hull is built from a list of measured and predicted phases of these elements, in the same method. Most of those were relaxed by a learned potential and then loosely by DFT, which in a few left the potential's cell as it was.", "The states at the Fermi level are averaged over about 0.1 eV.", "A label such as Te1 counts that element's sites, in the structure's order.", "Our list of phases has no other structure of this formula, so none was compared."], "structure": {"cell": {"a": 9.134, "c": 22.885}, "sites": [["Sr", "9d", 0.5, 0, 0.5], ["La", "9e", 0.5, 0, 0], ["Mg", "3a", 0, 0, 0], ["Te", "6c", 0, 0, 0.2514], ["Te", "18h", 0.1598, 0.8402, 0.077]], "relaxed_in": "r²SCAN+rVV10", "before_relaxation": {"source": "a calculated one from the Alexandria database", "space_group": "R-3m", "cell": {"a": 9.186, "c": 23.093}, "sites": [["Sr", "9d", 0.5, 0, 0.5], ["La", "9e", 0.5, 0, 0], ["Mg", "3a", 0, 0, 0], ["Te", "6c", 0, 0, 0.252], ["Te", "18h", 0.1596, 0.8404, 0.0763]]}}, "values": {"formation_energy_eV_per_atom": -1.756, "energy_above_hull_meV_per_atom": 70, "cohesive_energy_eV_per_atom": 4.45, "band_gap_eV": 0.0, "states_at_fermi_level_per_eV_per_atom": 0.28, "unenhanced_sommerfeld_coefficient_mJ_per_K2_per_mol_of_atoms": 0.65, "density_g_per_cm3": 5.2, "volume_Å3_per_atom": 36.74, "magnetic_order": "none", "formation_energy_with_spin_orbit_eV_per_atom": -1.749, "band_gap_with_spin_orbit_eV": 0.0, "states_at_fermi_level_with_spin_orbit_per_eV_per_atom": 0.28, "dimensions_of_bonding": 3, "is_polar": false, "nearest_neighbours_Å": {"Mg–Te": 3.08, "La–Te": 3.22, "Sr–Te": 3.27}, "neighbours": {"Sr": "6 Te (2 at 3.27 and 4 at 3.30 Å) [SrTe₆ octahedron, angles 83 to 97°]", "La": "6 Te (4 at 3.22 and 2 at 3.24 Å) [LaTe₆ octahedron, angles 85 to 95°]", "Mg": "6 Te at 3.08 Å [MgTe₆ octahedron]", "Te1": "3 La at 3.24 Å and 3 Sr at 3.27 Å", "Te2": "1 Mg at 3.08 Å, 2 La at 3.22 Å and 2 Sr at 3.30 Å"}, "lowest_mixture_of_other_formulas": [{"formula": "SrLa5Te8", "space_group": "I-4", "share_of_atoms": 0.56, "formation_energy_eV_per_atom": -1.899, "structure_is_from": "Alexandria"}, {"formula": "SrTe", "space_group": "Fm-3m", "share_of_atoms": 0.32, "formation_energy_eV_per_atom": -2.04, "structure_is_from": "the Materials Project"}, {"formula": "MgTe", "space_group": "P6_3mc", "share_of_atoms": 0.107, "formation_energy_eV_per_atom": -1.029, "structure_is_from": "the Materials Project"}, {"formula": "Mg", "share_of_atoms": 0.013}], "energy_above_that_mixture_meV_per_atom": 70}, "notes_on_the_results": {"notes": ["Through its 6 Te, Sr shares edges with 4 Sr, 4 La and 2 Mg, and corners with 6 La. Through its 6 Te, La shares edges with 4 Sr, 4 La and 2 Mg, and corners with 6 Sr. Through its 6 Te, Mg shares edges with 6 Sr and 6 La.", "The formation energy is relative to fcc Sr (ferromagnetic in r²SCAN+rVV10, unlike the real metal; the moments lower that metal by about 8 meV per Sr atom), double hcp La, hcp Mg and trigonal Te.", "No lower state came from starting with parallel spins.", "Its Fermi level lies about 0.4 eV above a gap of about 1.3 eV, with 1 electron between them for every 15 atoms."], "on_the_method": {"known_error": "On compounds with a large volume per atom in our tests, it missed measured formation enthalpies by 0.06 eV per atom and volumes by 1.7% on average. Its competing phases and elements may have used any of our builds. Put on one zero, their energies agreed within 0.13 meV per atom in nine of ten, but about one magnetic run in fifty ended in another state."}}, "run_times": {"relaxation_and_ground_state": ["The learned potential PET-MAD, first guess at the structure, which DFT may not use (15 atoms): 11 s on 4 vCPUs (AMD EPYC).", "r²SCAN+rVV10 single point, 2 runs (15 atoms): 23 s (4×4×4 k-mesh, light settings) and 39 s (16 k-points, spin-polarised) on 4 vCPUs (Intel Xeon).", "r²SCAN+rVV10 single point, 2 runs (15 atoms, 4×4×4 k-mesh, spin-polarised, light settings): 11 to 20 s each on 16 vCPUs (Intel Xeon).", "r²SCAN+rVV10 relaxation, 2 runs (15 atoms): 12 s (6×6×6 k-mesh, 2 steps) and 15 s (4×4×4 k-mesh, 6 steps) on 16 vCPUs.", "r²SCAN+rVV10 single point with band energies (15 atoms, 108 k-points, bands at 60 k-points): 30 s on 16 vCPUs (Intel Xeon).", "r²SCAN+rVV10 single point with density of states (15 atoms, 50 k-points, 400-point k-mesh for the density of states): 28 s on 16 vCPUs (Intel Xeon).", "r²SCAN+rVV10+SOC single point with density of states (15 atoms, 50 k-points, 400-point k-mesh for the density of states): 44 s on 16 vCPUs (AMD EPYC).", "Together these used 48 vCPU-minutes."]}}